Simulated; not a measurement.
{"formula": "EuV2O2F8", "space_group": "P-1", "property": "plasma frequency and Fermi velocity", "method": {"name": "r²SCAN+rVV10", "program": "The DFT code and BoltzTraP2 26.3.1", "known_error": "In our tests on 28 metals, its plasma frequencies missed the measured ones by 13% in the median and were mostly too high, most of all in the magnets Fe and FeSn, at 1.7 and 2.6 times the measured."}, "notes": ["BoltzTraP2 interpolated the bands from 1873 irreducible k-points. The sums over the Fermi surface are at 300 K, without spin–orbit coupling. The plasma frequency is Drude's, unscreened. All electrons are taken to have one mean free path λ, which isn't calculated. Correlations that make electrons heavier are left out.", "These are the figures of the magnetic order that is given, and can change much with that order.", "The remaining notes are on the crystal's structure and ground state.", "r²SCAN can make the volume of a compound of divalent Eu 5% too small. It also binds trivalent Eu too weakly, by about 0.6 eV for each Eu atom beyond its usual error, in our test against measurement."], "caution": "Some of these results are doubtful; see the notes after them.", "structure": {"cell": {"a": 4.873, "b": 5.303, "c": 6.925, "alpha": 106.29, "beta": 106.17, "gamma": 90.6}, "sites": [["Eu", "1a", 0, 0, 0], ["V", "2i", 0.3472, 0.3504, 0.7339], ["O", "2i", 0.3688, 0.2787, 0.5055], ["F", "2i", 0.0157, 0.166, 0.7133], ["F", "2i", 0.1551, 0.6474, 0.7615], ["F", "2i", 0.3188, 0.4263, 0.0962], ["F", "2i", 0.4675, 0.9111, 0.1661]], "relaxed_in": "r²SCAN+rVV10", "starting_structure": "a guess, made by putting other elements into another crystal's structure, and relaxing or resizing it with learned potentials"}, "values": {"plasma_frequency_eV": 0.46, "rms_fermi_velocity_1e5_m_per_s": 0.38, "resistivity_times_mean_free_path_1e-16_ohm_m2": 93.6, "lowest_plasma_frequency_eV": 0.06, "highest_plasma_frequency_eV": 0.61, "resistivity_times_mean_free_path_along_best_axis_1e-16_ohm_m2": 54.3, "resistivity_times_mean_free_path_along_worst_axis_1e-16_ohm_m2": null, "spin_polarisation_of_current_percent": 100}, "ground_state": {"method": "r²SCAN+rVV10", "program": "dft", "energy_above_hull_meV_per_atom": 0, "magnetic_order": "ferromagnetic", "kind_of_order_is_decided_in_this_method": false}, "notes_on_the_results": {"notes": ["The plasma frequency is 0.61 eV at 4° from b, 0.51 at 3° from a and 0.06 normal to the ab plane, with a root mean square of 0.46.", "The resistivity times λ is 54.3 × 10⁻¹⁶ Ω m² at 4° from b, 75.2 at 4° from a and 3200 normal to the ab plane, with a harmonic mean of 93.6. A product of over 999 isn't given as a value, since it is only rough, and the k-mesh's noise can make it far too low.", "The mean plasma frequency is 0.46 eV for the majority spin and 0.00 eV for the minority spin, which add in squares. In these sums the two spins have 0.73 and 0.00 states per eV and atom. With one relaxation time, the current's spin polarisation is 100%, in favour of the majority spin.", "A plasma frequency under 0.2 eV may be mostly the k-mesh's noise.", "r²SCAN+rVV10 puts europium's filled 4f states too high, so the real crystal may be a semiconductor, with no Fermi surface.", "The remaining notes are on the crystal's structure and ground state.", "The crystal's relaxation moved far from the starting structure.", "Its Eu has a moment of about 6 μB, which marks it as trivalent, or nearly so. The real trivalent ion has no moment in its ground state, since its orbital moment, which is left out here, cancels its spin. r²SCAN+rVV10 also puts its one empty majority-spin 4f level at or just above the Fermi level, which closes any real gap or makes it far too narrow.", "The magnetic order is undecided, since the lowest states are too close to rank with confidence.", "The ground state's Fermi level lies about 0.1 eV above a gap of about 0.4 eV, with 1 electron between them for every 13 atoms. r²SCAN puts europium's filled 4f states too high, which often closes a gap, and then makes its magnetic order unreliable. In that functional the crystal's electrons nearly fill whole bands, so the real one may well be a semiconductor.", "r²SCAN+rVV10 can choose the wrong magnetic order in a metal."]}, "run_times": {"this_property": ["r²SCAN+rVV10 single point with band energies, 6 runs (13 atoms, 624 k-points, spin-polarised): from 63 s (bands at 320 k-points) to 1.7 min (bands at 937 k-points) on 16 vCPUs (Intel Xeon), summing to 8.6 min.", "BoltzTraP2, band interpolation and Boltzmann transport, 3 runs (13 atoms, 3 bands): from 3 s (272 irreducible k-points) to 16 s (1,873 irreducible k-points) on 4 vCPUs (AMD EPYC), summing to 23 s.", "Together these used 2.3 vCPU-hours."]}}